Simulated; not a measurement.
{"series": "Permittivity and gap: perovskite SrTiO₃ with 1 M for Ti and 1 interstitial H in 8 formula units, in the lowest arrangement found, stress-free", "what_changes": "M", "about": "These values are gathered from the members' own records, and the series may have further members that aren't given here. A pair of members is compared in the methods that have both. The methods disagree on it if two put it in opposite orders, each by more than any stated margin, and it's otherwise too close to tell if one is within that margin. Signs are counted likewise. A percentage is null where the mean size is within the margin. Agreement between methods doesn't show that they're right.", "quantities": [{"quantity": "1000 over the mean static permittivity"}, {"quantity": "the permittivity between fields of ±1 MV/cm along the most polarisable axis", "methods_and_checks": ["DFT in VASP at 0 K, in small ordered cells, from structures that the learned potential PET-MAD proposed. Each functional has its own relaxations. Of the checks against measurements that bear on such cells, r²SCAN+rVV10 passed none and missed 1, as the members' records say. A doped cell is one arrangement in one shape of cell, either of which can decide the sign of a change."], "agreement": {"margin": 4.2, "all methods": {"on_each_pair's_order": {"agree": 9, "disagree": 0, "too_close_to_tell": 1}}}}, {"quantity": "the gap, in eV", "methods_and_checks": ["DFT in VASP at 0 K, in small ordered cells, from structures that the learned potential PET-MAD proposed. Each functional has its own relaxations, but for the hybrids and any G₀W₀, which are on the r²SCAN+rVV10 structures. Of the checks against measurements that bear on such cells, HSE06 passed 1 and missed none, as the members' records say. A doped cell is one arrangement in one shape of cell, either of which can decide the sign of a change."], "agreement": {"margin": 0.02, "all methods": {"on_each_pair's_order": {"agree": 10, "disagree": 0}}}}]}